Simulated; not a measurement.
{"formula": "LaCoZn2Ga", "space_group": "P4/mmm", "property": "magnetic ground state among collinear orders", "method": {"name": "r²SCAN", "program": "dft", "known_error": "On metals of V to Ni other than oxides and halides in our tests, it told rightly whether a magnet has a net moment or is an antiferromagnet in 82 of 96, made strong magnets' net moments 14% too large on average, and gave moments to 13 of 22 that have no magnetic order. Its competing phases and elements may have used any of our builds. Put on one zero, their energies agreed within 0.13 meV per atom in nine of ten, but about one magnetic run in fifty ended in another state."}, "notes": ["The moments are spins alone, and a site's is that within a sphere whose radius is about 0.4 of its atom's shortest bond.", "Moments that are too large can reverse the polarisation's sign, as they do in iron.", "r²SCAN puts the magnetic metals Cr, Fe and Co too low in energy beside many of their compounds, so one that has been made can seem unstable, most of all where that element is among its competing phases.", "In our tests r²SCAN made most magnetic metals' net moments too large, a few by over half. A weak moment can be several times too large, and even a large one may not be real."], "caution": "Some of these results are doubtful; see the notes after them.", "structure": {"cell": {"a": 4.606, "c": 4.52}, "sites": [["La", "1a", 0, 0, 0], ["Co", "1d", 0.5, 0.5, 0.5], ["Zn", "2e", 0, 0.5, 0.5], ["Ga", "1c", 0.5, 0.5, 0]], "relaxed_in": "r²SCAN", "starting_structure": "a calculated one from the Alexandria database"}, "values": {"magnetic_order": "ferromagnetic", "kind_of_order_is_decided_in_this_method": true, "net_moment_μB_per_formula_unit": 0.88, "magnetisation_T": 0.11, "site_moments_μB": {"La": 0.1, "Co": 0.78}, "spin_polarisation_at_fermi_level_percent": -20, "list_of_orders": [{"order": "parallel spins", "energy_meV_per_magnetic_atom": 0}, {"order": "spins opposed in none of the Co–Co pairs at 4.52 Å and 1/4 at 4.61 Å", "energy_meV_per_magnetic_atom": 16.9}, {"order": "spins opposed in none of the Co–Co pairs at 4.52 Å and all at 4.61 Å", "energy_meV_per_magnetic_atom": 22}, {"order": "spins opposed in all of the Co–Co pairs at 4.52 Å and all at 4.61 Å", "energy_meV_per_magnetic_atom": 31}]}, "ground_state": {"method": "r²SCAN", "program": "dft", "energy_above_hull_meV_per_atom": 131}, "notes_on_the_results": {"notes": ["By their coarse meshes of k-points, the list's energies can be several meV off.", "The polarisation is averaged over about 0.1 eV, and is negative since it favours the minority spin.", "This is the lowest state found from eight collinear starts. The list's distances and energies, per Co, are from rougher runs with fewer k-points, on the structure relaxed from parallel spins. With the two compared states relaxed and with the full k-points, the best other state of short period (spins opposed in none of the pairs at 4.52 Å and all at 4.61 Å) lies 22 meV per Co higher. An order that turns over less often, as with two layers up and two down, or unevenly, as with one spin in four, lies closer to parallel spins, at +16.9 meV per Co in the rougher runs, but isn't counted as the best other state. The list leaves out further states, from +37 up."]}}